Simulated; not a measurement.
{"formula": "Ti2W2C3", "space_group": "C2/m", "property": "orbital make-up of the electronic states", "method": {"name": "r²SCAN, with Löwdin's projections of the states", "program": "our DFT code", "known_error": "In our tests on 61 crystals, our DFT code and VASP agreed within 0.05 eV on a centre and 1 point on a share nine times in ten, but another choice of orbitals often changes a share by 10 to 60% of itself, and typically moves a centre by 0.1 eV, or by 0.3 for an early metal's d and 0.7 for a metal's p."}, "notes": ["Our DFT code projects the states on free atoms' orbitals, made orthogonal by Löwdin's method, and our own script averages over energy, so counts and shares are approximate.", "A shell's centre is the mean energy of the middle 80% of its filled states, over all its element's atoms, and its marks are the means around their 10% and 90% points. Its count includes its share of the bonds, so a formally empty shell has one too.", "Energies are from the Fermi level, and states are counted down to −17 eV. A shell may have gaps between its marks, so its centre is a mean and needn't be a level. Weight in a distant band can pull a mark far out, and the centre too.", "Densities of states are of both spins, and are converged to about 5%, except beside narrow peaks and in dips. Those at the Fermi level are averaged over about 0.1 eV, so beside a steep edge they take in its tail.", "The rest of the states lies in shells that aren't named, such as most elements' outer s, or in no orbital, as between the atoms. Most metals' empty p shells aren't projected on, so their neighbours' counts and shares take in part of that weight.", "These states are calculated without spin–orbit coupling, which would split W 5d."], "values": {"filled_shells": {"Ti 3d": {"electrons_per_atom": 2.8, "centre_eV": -3.38, "lower_mark_eV": null, "upper_mark_eV": -0.8}, "W 5d": {"electrons_per_atom": 4.8, "centre_eV": -3.77, "lower_mark_eV": null, "upper_mark_eV": -0.7}, "C 2p": {"electrons_per_atom": 3.3, "centre_eV": -4.71, "lower_mark_eV": -6.8, "upper_mark_eV": -2.4}}, "states_at_the_fermi_level_per_eV_per_atom": 0.32, "mean_states_per_eV_per_atom_in_ranges_from_the_fermi_level": {"−1.5 to 0 eV": 0.37, "−0.3 to 0 eV": 0.35, "0 to 0.3 eV": 0.32, "0 to 1.5 eV": 0.41}, "shares_at_the_fermi_level_percent": {"W 5d": 54, "Ti 3d": 29, "C 2p": 13, "the rest": 4}, "states_at_the_fermi_level_per_eV_per_atom_of_its_element": {"Ti 3d": 0.32, "W 5d": 0.61, "C 2p": 0.098}}, "structure": {"cell": {"a": 10.062, "b": 3.038, "c": 5.25, "beta": 101.19}, "sites": [["Ti", "4i", 0.3739, 0, 0.1255], ["W", "4i", 0.1291, 0, 0.3651], ["C", "2a", 0, 0, 0], ["C", "4i", 0.2518, 0, 0.7532]], "relaxed_in": "r²SCAN", "starting_structure": "a calculated one, made by putting other elements into a structure from the Materials Project or the Crystallography Open Database and relaxing it with the learned potential PET-OMat"}, "ground_state": {"method": "r²SCAN", "program": "our DFT code", "energy_above_hull_meV_per_atom": 57, "magnetic_order": "none"}, "notes_on_the_results": {"notes": ["Part of Ti 3d lies far down, among the s bands, which pull its lower mark down to −8.4 eV, so that isn't given as a value.", "Part of W 5d lies far down, among the s bands, which pull its lower mark down to −8.9 eV, so that isn't given as a value.", "Within 1.5 eV of the Fermi level the density of states, per eV and atom and averaged over about 0.1 eV, is highest (0.77) at the upper end of that range. Within 1.5 eV of the Fermi level it is lowest (0.27) at +0.60 eV."]}, "run_times": {"this_property": ["Our DFT code, r²SCAN single point with density of states (7 atoms, 1,008 k-points, 6,877-point k-mesh for the density of states): 39 s on 16 vCPUs (AMD EPYC)."]}}